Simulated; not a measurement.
{"formula": "FeOs2Be3", "space_group": "P6_3/mmc", "property": "plasma frequency and Fermi velocity", "method": {"name": "r²SCAN", "program": "The DFT code and BoltzTraP2 26.3.1", "known_error": "In our tests on 28 metals, its plasma frequencies missed the measured ones by 13% in the median and were mostly too high, most of all in the magnets Fe and FeSn, at 1.7 and 2.6 times the measured."}, "notes": ["BoltzTraP2 interpolated the bands from 558 irreducible k-points. The sums over the Fermi surface are at 300 K, without spin–orbit coupling. The plasma frequency is Drude's, unscreened. All electrons are taken to have one mean free path λ, which isn't calculated. Correlations that make electrons heavier are left out.", "These are the figures of the magnetic order that is given, and can change much with that order.", "The remaining notes are on the crystal's structure and ground state.", "r²SCAN puts the magnetic metals Cr, Fe and Co too low in energy beside many of their compounds, so one that has been made can seem unstable, most of all where that element is among its competing phases.", "r²SCAN can give a metal moments that are too large, or that the real one lacks, and can choose the wrong order."], "values": {"plasma_frequency_eV": 3.33, "rms_fermi_velocity_1e5_m_per_s": 2.54, "resistivity_times_mean_free_path_1e-16_ohm_m2": 12.3}, "structure": {"cell": {"a": 4.447, "c": 7.102}, "sites": [["Fe", "2a", 0, 0, 0], ["Os", "4f", "1/3", "2/3", 0.0607], ["Be", "6h", 0.8275, 0.655, 0.25]], "relaxed_in": "r²SCAN", "starting_structure": "a calculated one, made by putting other elements into a structure from the Materials Project or the Crystallography Open Database and relaxing it with the learned potential PET-OMat"}, "ground_state": {"method": "r²SCAN", "program": "dft", "energy_above_hull_meV_per_atom": 119, "magnetic_order": "antiferromagnetic"}, "notes_on_the_results": {"notes": ["On their own k-mesh, these sums have 0.67 states per eV and atom at the Fermi level.", "The resistivity times λ is 12.6 × 10⁻¹⁶ Ω m² in the ab plane and 11.8 along c, with a harmonic mean of 12.3."]}, "run_times": {"this_property": ["r²SCAN single point with band energies, 5 runs (12 atoms, 1,008 k-points, spin-polarised): from 23 s (bands at 94 k-points) to 37 s (bands at 558 k-points) on 16 vCPUs (Intel Xeon), summing to 2.6 min.", "BoltzTraP2, band interpolation and Boltzmann transport, 3 runs (12 atoms): from 7 s (12 bands, 94 irreducible k-points) to 9 s (14 bands, 558 irreducible k-points) on 4 vCPUs (AMD EPYC), summing to 23 s.", "Together these used 43 vCPU-minutes."]}}